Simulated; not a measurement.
{"property": "core-level binding energies and their shifts (XPS)", "surface": "bare monoclinic HfO₂(001)", "species": "BF3 (boron trifluoride), adsorbed whole. 2 of its F are each bonded to 1 Hf of the surface; its B is bonded to 1 O of the surface. Within the slab 1 Hf–O bond opened and 1 Hf–O bond formed.", "structure_from": "r²SCAN+rVV10 in our DFT code relaxed it, after a search with a learned potential. It's the lowest structure found in which the adsorbate stays whole, but the search also met a lower product of a reaction. In that functional it lies at -3.11 eV from the clean slab and the free adsorbate.", "series": ["Core levels after adsorption of the compounds MF3 on bare monoclinic HfO₂(001), changing the central atom M", "Core levels after adsorption of BF3 on monoclinic HfO₂(001), changing how the surface is ended"], "slab": "The slab was cut from the bulk crystal, with 4 trilayers, of which the lowest is held. Its back is bare and relaxed. Here its cell has 64 O, 32 Hf, B and 3 F in all, on 1.06 nm², which makes 0.95 of the added species per nm². The clean face is metastable, as a rearranged form of a slab of 96 atoms lies about 0.4 eV lower in r²SCAN+rVV10.", "definition": "A binding energy is the energy that takes one electron out of that atom's core shell, with the other electrons relaxed and the nuclei held, as in the main line of an X-ray photoelectron spectrum (XPS). It counts from the clean face's vacuum level, with the substrate's own lines held where they are on the clean face, as spectra are aligned in practice. A measured spectrum counts from the sample's Fermi level, and so lies several eV lower, so it's the distances between the lines here, the substrate's included, that compare with one. A shift is this line less the other, so that a positive one is a higher binding energy. Its initial-state part is the change in the depth of the shell's Kohn–Sham level without a hole, and its final-state part is the rest, which is negative where the hole is better screened. Satellites, multiplets and vibrations are left out.", "method": "Plane-wave PAW DFT in VASP 6.6.1, in r²SCAN, HSE06 and PBEsol, all on that one structure, with a cutoff of 450 eV, real-space projectors, Gaussian smearing of 0.05 eV, the Γ point, and the Coulomb kernel cut off across the vacuum. The PAW files are O, Hf_sv_GW, B and F. Each energy is the difference of two self-consistent total energies, with and without the hole (ΔSCF). The hole is spherical and has no spin, and the rest of the core is frozen. The runs have no spin. The electron leaves the slab. Our own classical correction turns the thin slab, with a hole in every cell, into a thick solid with one hole. It treats the hole as a charge in a layered dielectric (after Komsa and Pasquarello, Phys. Rev. Lett. 110, 095505, 2013), whose permittivity is the slab's own answer to a field in r²SCAN. With a hole the bands' fillings are held, with few or no empty bands, so VASP's warnings of too few bands and of their order are expected. The energy is minimised until a step gains under 3 meV, or for at most 16 steps (twice, if those still gain over 30), in PBEsol from the ground state's orbitals, and then in each other functional from the last one's. That aims at the state which grows out of the ground state, though where the hole pulls an empty level down, electrons can drift into it. Charges are Bader's, from critic2, and count the hole's own. They're only a rough guide to a shift, since a hole makes its atom's basin swell, and the border between two atoms of one element moves easily. So a species' gain of Bader electrons overstates what the hole draws from the slab, most of all where its atom is bonded to the surface. A bond here is a distance within about 0.4 Å of the sum of two covalent radii.", "scale": "The calculation gives only differences, so each functional is made to match one measured line of each element, which no shift depends on: B 1s at 199.98 eV in BCl3 gas (as given by Beach, 1985); F 1s at 694.31 eV in HF gas (as given by Beach, 1985); Hf 4f7/2 at 14.2 eV from the Fermi level in hafnium (as given by the X-Ray Data Booklet), with HSE06 made to match r²SCAN on HfCl4 gas instead; O 1s at 539.9 eV in H2O gas (as given by Ozaki et al., 2016). ", "known_errors": "Our lab check was on OH, water and small molecules on oxides, half of them on TiO₂. r²SCAN missed 14 measured shifts between two lines of one element in one sample by 0.30 eV on average, or 11% of their mean size (HSE06 by 0.31 eV and PBEsol by 0.29 eV), and by 1.1 at most, and had the right sign in 14 of the 14 of 0.2 eV or more. It missed 4 distances between lines of unlike elements by 0.34 eV on average, or 0.16% (HSE06 by 0.26 eV and PBEsol by 0.53 eV), and by 0.5 at most. That met our own marks. It had no case like this one, with such a species on this sort of substrate, so these values' errors may be larger. A transition metal's own line in a compound is less sure: r²SCAN missed 6 measured shifts of Ti, Cr, Fe and Co between gases by 0.45 eV on average, or 18% (HSE06 by 0.30 eV). The scale of Hf is set in a metallic crystal, and carries over to other materials less well. On such scales r²SCAN's binding energies of gases were off from measurements by -0.1 to +0.1 eV for Sn, -1.2 to -0.3 eV for Ti, -1.1 to -0.3 eV for Cr, +0.3 to +0.4 eV for Fe and +0.2 to +0.9 eV for Co (at most 0.3%), and no other element was tested. A distance between such a line and another element's has that error too, and shifts between like compounds should be surer. On the molecules by which we chose the PAW files, r²SCAN's shifts differed on average from those of all-electron PySCF, whose whole core relaxes, by 0.10 eV for B (3%; 5 molecules; 0.12 eV in the final-state part alone), 0.03 eV for F (3%; 8 molecules; 0.01 eV in the final-state part alone), 0.04 eV for Hf (2%; 3 molecules; 0.25 eV in the final-state part alone) and 0.03 eV for O (2%; 8 molecules; 0.05 eV in the final-state part alone). In tests on a few insulators and semiconductors, a line moved by 0.03 eV on average and 0.16 at most with the holes twice as far apart, at the same coverage (21 holes, in PBEsol); by 0.03 eV on average and 0.10 at most with a thicker slab (9 holes, in PBEsol); by 0.01 eV on average and 0.08 at most with a finer k-mesh (15 holes, in PBEsol); by 0.03 eV on average and 0.13 at most with a cutoff of 600 eV and exact projectors (9 holes, in r²SCAN). Between our thin slabs of one compound, the distance of the substrate's own lines from each other varies by up to about 0.4 eV (0.7 in SrTiO₃). No shift of a surface species from a free molecule was checked against measurements, and such a one also has the error of the face's vacuum level. The lines are for this coverage, and include the field of the species in the other cells. In three PBEsol tests outside metals, a quarter of the coverage moved a line by 0.14 to 0.37 eV, or 14 to 27% of the species' change to the vacuum level. A line also depends on its structure: bonds 0.02 Å shorter moved one molecule's Hf 4f by 0.22 eV.", "doubts_on_the_structure": ["It counts as whole, but has 1 B–F bond stretched by over 18%, and so has gone part of the way to a reaction."], "substrate": {"about": "Its own lines are of a hole on one atom near the clean slab's middle, which is only 5 Å under its outermost atoms, moved by their initial-state shifts to the mean of that element's atoms there.", "binding_energy_eV": {"Hf 4f7/2": {"r²SCAN": 22.11, "HSE06": 22.1, "PBEsol": 21.76}, "O 1s": {"r²SCAN": 536.05, "HSE06": 536.04, "PBEsol": 536.18}}, "standard_deviation_of_those_atoms'_levels_in_r²SCAN_eV": {"Hf": 0.02, "O": 0.19}, "electronic_permittivity_in_the_slab's_middle_in_r²SCAN": 4.2, "change_of_the_vacuum_level_from_the_clean_face's_in_r²SCAN_eV": 0.63}, "lines": [{"line": "B 1s", "atom": "B1", "which_is": "B in BF3, bonded to 3 F, and to O of the surface", "atoms_like_it_with_itself": 1, "bond_lengths_ang": {"F": [1.32, 1.45, 1.57], "surface O": [1.4]}, "height_over_the_clean_face's_outermost_heavy_atom_ang": 1.0, "binding_energy_eV": {"r²SCAN": 200.11, "HSE06": 200.04, "PBEsol": 199.98}, "shifts": [{"from": "free BF3's B bonded to 3 F", "eV": {"r²SCAN": -2.8, "HSE06": -2.81, "PBEsol": -2.77}, "initial-state_part_in_r²SCAN_eV": -0.32, "final-state_part_in_r²SCAN_eV": -2.48}], "in_r²SCAN": {"bader_charge_without_and_with_the_hole_e": [2.45, 2.29], "species'_gain_of_bader_electrons_with_the_hole": 0.51, "correction_for_the_hole's_images_already_included_eV": 3.15}}, {"line": "F 1s", "atom": "F2", "which_is": "F in BF3, bonded to B, and to Hf of the surface", "atoms_like_it_with_itself": 1, "bond_lengths_ang": {"B": [1.45], "surface Hf": [2.29]}, "height_over_the_clean_face's_outermost_heavy_atom_ang": 0.7, "binding_energy_eV": {"r²SCAN": 692.2, "HSE06": 692.15, "PBEsol": 692.15}, "shifts": [{"from": "free BF3's F bonded to B", "eV": {"r²SCAN": -2.61, "HSE06": -2.66, "PBEsol": -2.64}, "initial-state_part_in_r²SCAN_eV": -0.3, "final-state_part_in_r²SCAN_eV": -2.31}], "in_r²SCAN": {"bader_charge_without_and_with_the_hole_e": [-0.82, -0.03], "species'_gain_of_bader_electrons_with_the_hole": 0.18, "correction_for_the_hole's_images_already_included_eV": 3.11}}, {"line": "F 1s", "atom": "F3", "which_is": "F in BF3, bonded to B, and to Hf of the surface", "atoms_like_it_with_itself": 1, "bond_lengths_ang": {"B": [1.57], "surface Hf": [2.08]}, "height_over_the_clean_face's_outermost_heavy_atom_ang": 0.6, "binding_energy_eV": {"r²SCAN": 692.55, "HSE06": 692.51, "PBEsol": 692.46}, "shifts": [{"from": "free BF3's F bonded to B", "eV": {"r²SCAN": -2.26, "HSE06": -2.3, "PBEsol": -2.32}, "initial-state_part_in_r²SCAN_eV": 0.25, "final-state_part_in_r²SCAN_eV": -2.51}], "in_r²SCAN": {"bader_charge_without_and_with_the_hole_e": [-0.81, -0.03], "species'_gain_of_bader_electrons_with_the_hole": 0.2, "correction_for_the_hole's_images_already_included_eV": 3.09}}, {"line": "F 1s", "atom": "F4", "which_is": "F in BF3, bonded to B", "atoms_like_it_with_itself": 1, "bond_lengths_ang": {"B": [1.32]}, "height_over_the_clean_face's_outermost_heavy_atom_ang": 2.3, "binding_energy_eV": {"r²SCAN": 692.05, "HSE06": 692.02, "PBEsol": 692.04}, "shifts": [{"from": "free BF3's F bonded to B", "eV": {"r²SCAN": -2.76, "HSE06": -2.8, "PBEsol": -2.75}, "initial-state_part_in_r²SCAN_eV": -1.26, "final-state_part_in_r²SCAN_eV": -1.5}], "in_r²SCAN": {"bader_charge_without_and_with_the_hole_e": [-0.82, 0.02], "species'_gain_of_bader_electrons_with_the_hole": 0.16, "correction_for_the_hole's_images_already_included_eV": 3.4}}, {"line": "Hf 4f7/2", "atom": "Hf5", "which_is": "surface Hf bonded to 6 O, and to F of the species", "atoms_like_it_with_itself": 1, "bond_lengths_ang": {"O": [1.99, 2.04, 2.11, 2.15, 2.17, 2.29], "species F": [2.29]}, "height_over_the_clean_face's_outermost_heavy_atom_ang": -1.2, "binding_energy_eV": {"r²SCAN": 22.29, "HSE06": 22.27, "PBEsol": 21.93}, "shifts": [{"from": "the substrate's own line", "eV": {"r²SCAN": 0.17, "HSE06": 0.17, "PBEsol": 0.17}, "initial-state_part_in_r²SCAN_eV": -0.04, "final-state_part_in_r²SCAN_eV": 0.21}], "in_r²SCAN": {"bader_charge_without_and_with_the_hole_e": [2.64, 2.79], "correction_for_the_hole's_images_already_included_eV": 2.83}}, {"line": "O 1s", "atom": "O6", "which_is": "surface O bonded to 2 Hf, and to B of the species", "atoms_like_it_with_itself": 1, "bond_lengths_ang": {"Hf": [2.11, 2.16], "species B": [1.4]}, "height_over_the_clean_face's_outermost_heavy_atom_ang": 0.0, "binding_energy_eV": {"r²SCAN": 537.11, "HSE06": 537.11, "PBEsol": 537.18}, "shifts": [{"from": "the substrate's own line", "eV": {"r²SCAN": 1.06, "HSE06": 1.07, "PBEsol": 1.0}, "initial-state_part_in_r²SCAN_eV": 0.1, "final-state_part_in_r²SCAN_eV": 0.96}], "in_r²SCAN": {"bader_charge_without_and_with_the_hole_e": [-1.47, -0.85], "correction_for_the_hole's_images_already_included_eV": 2.99}}, {"line": "Hf 4f7/2", "atom": "Hf7", "which_is": "surface Hf bonded to 4 O, and to F of the species", "atoms_like_it_with_itself": 1, "bond_lengths_ang": {"O": [1.9, 1.95, 2.03, 2.13], "species F": [2.08]}, "height_over_the_clean_face's_outermost_heavy_atom_ang": -0.9, "binding_energy_eV": {"r²SCAN": 22.39, "HSE06": 22.4, "PBEsol": 22.06}, "shifts": [{"from": "the substrate's own line", "eV": {"r²SCAN": 0.27, "HSE06": 0.29, "PBEsol": 0.3}, "initial-state_part_in_r²SCAN_eV": -0.07, "final-state_part_in_r²SCAN_eV": 0.34}], "in_r²SCAN": {"bader_charge_without_and_with_the_hole_e": [2.57, 2.74], "correction_for_the_hole's_images_already_included_eV": 2.83}}, {"line": "Hf 4f7/2", "atom": "Hf8", "which_is": "surface Hf bonded to 6 O", "atoms_like_it_with_itself": 1, "bond_lengths_ang": {"O": [2.04, 2.06, 2.1, 2.15, 2.16, 2.23]}, "height_over_the_clean_face's_outermost_heavy_atom_ang": -0.8, "binding_energy_eV": {"r²SCAN": 22.19, "HSE06": 22.18, "PBEsol": 21.84}, "shifts": [{"from": "the substrate's own line", "eV": {"r²SCAN": 0.07, "HSE06": 0.08, "PBEsol": 0.09}, "initial-state_part_in_r²SCAN_eV": -0.13, "final-state_part_in_r²SCAN_eV": 0.2}], "in_r²SCAN": {"bader_charge_without_and_with_the_hole_e": [2.66, 2.8], "correction_for_the_hole's_images_already_included_eV": 2.85}}], "agreement_of_the_functionals": {"shifts_whose_sign_they_agree_on": 7, "shifts_whose_sign_they_disagree_on": 0, "other_shifts_within_0.1_eV_of_zero_in_one_or_more": 1, "their_mean_span": "0.04 eV, or 3% of the shifts' mean size"}, "clean_face's_top_atoms'_binding_energies_in_r²SCAN_eV": ["O bonded to 2 Hf, 0.3 Å deep: 535.15", "Hf bonded to 5 O, 0.9 Å deep: 22.14", "Hf bonded to 6 O, 1.1 Å deep: 21.97", "O bonded to 3 Hf, 1.7 Å deep: 536.33", "O bonded to 4 Hf, 2.0 Å deep: 536.36", "O bonded to 4 Hf, 2.6 Å deep: 536.13"], "structure": {"about": "In Å, with z along the outward normal. The atoms with lines are numbered, and the rest of the species and the slab's nearest atoms follow.", "cell_ang": [[10.179, 0.0, 0.0], [0.0, 10.368, 0.0], [0.0, 0.0, 23.0]], "atoms": ["B1 0.00 0.00 0.00", "F2 -0.55 -1.31 -0.29", "F3 -1.23 0.89 -0.40", "F4 0.22 0.23 1.29", "Hf5 0.77 -1.57 -2.15", "O6 1.02 0.16 -0.95", "Hf7 -2.55 1.61 -1.84", "Hf8 2.61 1.32 -1.81", "O -3.72 2.78 -0.91", "O -1.12 2.71 -2.58", "O 1.76 -2.87 -1.01", "O -3.10 -0.08 -2.82", "O -0.96 -2.54 -2.63", "O 1.56 2.86 -0.99", "O 3.94 2.68 -2.61", "O 4.26 0.14 -1.30", "O -3.49 2.44 -3.56", "O 1.71 -2.81 -3.63", "O 2.14 -0.26 -3.19", "O 1.61 2.29 -3.55", "O -0.35 -0.39 -3.77", "Hf -4.78 3.96 -2.12", "Hf 3.00 -3.98 -2.00", "Hf -1.93 3.52 -4.46", "O -3.57 -2.52 -0.99", "Hf 3.20 -1.64 -4.51", "Hf 3.09 3.47 -4.42", "Hf -2.31 -3.76 -1.87", "Hf -1.85 -1.64 -4.40", "Hf 0.88 0.83 -4.78", "Hf -4.22 0.93 -4.82", "Hf 0.34 4.00 -2.05"]}, "run_times": ["the ground state of a slab in VASP, in PBEsol and then r²SCAN and then HSE06, with its answer to a field (100 atoms): 1,371 s on 16 vCPUs (Intel Xeon).", "a core hole of a slab in VASP, in PBEsol and then r²SCAN and then HSE06, 8 runs (100 atoms): 934 to 1,462 s each on 16 vCPUs (AMD EPYC, Intel Xeon)."]}